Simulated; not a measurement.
{"formula": "Ba2YInSe5", "space_group": "Cmc2_1", "property": "the gap and the moments in a hybrid functional", "method": {"name": "a hybrid functional, starting from the crystal as relaxed in r²SCAN+rVV10", "program": "dft", "settings": {"hybrid": "r2SCAN0"}, "run_in": "r²SCAN0", "as_run": ["The DFT code calculated the crystal as relaxed in r²SCAN+rVV10, with no atom moved, in r²SCAN0, which has 25% exact exchange at every range, with the rest of exchange and correlation from r²SCAN."], "in_general": "Bands and any moments are made self-consistent in the hybrid from the ground state's magnetic order, with atoms held and without spin–orbit coupling. The less a crystal screens, the more exact exchange it needs. In our tests against 125 nonmagnetic solids' measured gaps, HSE06 was mostly nearer where PBE0 gave under 5 eV, which averaged 0.5 too wide. PBE0 was nearer above. Beyond 6.5 eV both fell short. The DFT code gives the levels and the moments, and our own scripts find the band edges among them."}, "notes": ["The DFT code calculated the crystal as relaxed in r²SCAN+rVV10, with no atom moved, in r²SCAN0, which has 25% exact exchange at every range, with the rest of exchange and correlation from r²SCAN."], "structure": {"cell": {"a": 4.27, "b": 18.811, "c": 13.322}, "sites": [["Ba", "4a", 0, 0.1172, 0], ["Ba", "4a", 0, 0.1325, 0.3679], ["Y", "4a", 0, 0.2107, 0.6639], ["In", "4a", 0, 0.4482, 0.2449], ["Se", "4a", 0, 0.05, 0.6314], ["Se", "4a", 0, 0.291, 0.0238], ["Se", "4a", 0, 0.3129, 0.3127], ["Se", "4a", 0, 0.3568, 0.6813], ["Se", "4a", 0, 0.4948, 0.9163]], "relaxed_in": "r²SCAN+rVV10", "starting_structure": "a measured one from the Crystallography Open Database"}, "values": {"band_gap_by_r²SCAN0_in_eV": 2.96}, "notes_on_the_results": {"notes": ["Band gap (r²SCAN0): 2.96 eV, direct, at Γ. r²SCAN+rVV10's own gap is 1.58 eV, and direct."]}, "run_times": {"this_calculation": ["r²SCAN0 single point with band energies (18 atoms, 20 k-points, bands at 2 k-points): 38 s on 32 vCPUs (AMD EPYC)."]}}